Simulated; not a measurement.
{"formula": "Cs3VBr7", "space_group": "P4/mbm", "property": "band gap", "method": {"name": "HSE06, without phonons or spin–orbit coupling", "program": "dft", "known_error": "In our tests on 44 magnetic insulators of 3d metals, HSE06 missed the measured gap, mostly an edge of absorption, by 0.7 eV on average, and was usually too wide."}, "notes": ["HSE06 can hold up moments and open a false gap in a compound that is really a metal, as many with one d electron or a mixed valence are.", "The remaining notes are on the crystal's structure and ground state.", "r²SCAN+U+rVV10 can choose the wrong magnetic order, or give one to a crystal that really has none.", "A U can give moments to a compound with one d electron that really has none, as it does the metal SrVO₃, and VO₂, whose ions really pair."], "caution": "The crystal's structure or ground state is in some doubt; see the notes after the results.", "structure": {"cell": {"a": 10.388, "c": 7.403}, "sites": [["Cs", "2a", 0, 0, 0], ["Cs", "4h", 0.1766, 0.6766, 0.5], ["V", "2d", 0, 0.5, 0], ["Br", "2b", 0, 0, 0.5], ["Br", "4g", 0.1694, 0.6694, 0], ["Br", "8k", 0.381, 0.881, 0.2363]], "relaxed_in": "r²SCAN+U+rVV10 (U = 1 eV on V)", "starting_structure": "a calculated one from the Alexandria database"}, "values": {"band_gap_eV": 1.49, "gap_type": "direct", "valence_top_at": "Γ", "conduction_bottom_at": "Γ", "least_direct_gap_eV": 1.49, "sizes_of_the_largest_moments_within_atomic_spheres_μB": {"V": 1.04}}, "ground_state": {"method": "r²SCAN+U+rVV10", "program": "dft", "energy_above_hull_meV_per_atom": 48, "band_gap_eV": 0.55, "magnetic_order": "ferromagnetic", "kind_of_order_is_decided_in_this_method": false}, "notes_on_the_results": {"notes": ["Both edges belong to the majority spin.", "The remaining notes are on the crystal's structure and ground state.", "The magnetic order is undecided, since the lowest states are too close to rank with confidence. The spins lie 7.3 Å or more apart and hardly couple, so they would be paramagnetic at all but the lowest temperatures.", "The gap depends on the order: in r²SCAN+U+rVV10 and on the same k-points, another state, with opposed spins and no net moment, has a gap that is 0.23 eV wider."]}, "run_times": {"this_property": ["HSE06 single point with band energies (22 atoms, 8 k-points, bands at 3 k-points, spin-polarised): 32 s on 32 vCPUs (AMD EPYC)."]}}